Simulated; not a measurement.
{"subject": "A step of wet etching: the Ge–Si bond of GeH₂F–SiH₃, attacked in water by H₂O₂, as an oxidant, with 3 further water molecules", "context": "The cluster is a free molecule that stands for one site of SiGe, with no lattice to hold it. The etchant is met in peroxide baths. Clusters and etchants are crossed systematically, so this needn't be a workable etch, and one step's rate isn't a film's etch rate.", "cluster_smiles": "[F][GeH2:1][SiH3:2]", "etchant_smiles": "[OH:3][OH:4]", "numbered_atoms": "1 is the centre, 2 leaves it, and 3 or an atom like it attacks, and parts from 4. Protons on N, O, S and halogens are free to move, so the names are of the starting forms.", "total_charge": 0, "method": {"search": "A learned potential (OrbMol-v2), with a correction for the solvent that we fitted to DFT, searched at random for the complexes, intermediates and saddles, with protons passing directly or by way of the other molecules. It kept only paths on which the named etchant breaks the named bond, though a water may bind the centre too, and which leave the cluster's other bonds whole. So an attack by another of the molecules, on another bond or on a capping group may be faster. Most of that search ran on a quicker network that we taught to copy the potential, which then refined the lowest. A further search sought only a 1,2-shift, in which the oxidant's O binds one end of the bond, and the other end moves on to it as the oxidant splits. All structures are closed shells, so no path by way of radicals, or of the solid's own electrons and holes, was searched.", "structures_and_vibrations": "B3LYP-D4 in PySCF, in a C-PCM continuum of water with SMD's radii (but at least 2 Å for metals), then converged the lowest candidates, followed each saddle downhill to both its ends by relaxations in short steps, and gave the vibrations, by differences of its forces. Its basis is def2-SVP on H to F, and def2-TZVP on heavier atoms without the main groups' f functions, with diffuse functions on N, chalcogens and halogens. Every structure, vibration and energy here is from DFT or beyond. ", "energies": "Final energies are single points by PySCF, in the def2-TZVPD basis with density fitting, in SMD's continuum of water at 25 °C, with SMD18's radii for Br and I and at least 2 Å for each metal. Elements past Kr have def2's scalar-relativistic core potentials, and there is no other relativity, no spin–orbit coupling and no counterpoise correction. The second continuum is C-PCM, with 1.2 times the van der Waals radii (1.32 Å for H, and at least 2.4 Å for metals) and no surface tensions. The values in a vacuum are on the same structures. There most ions with two or more negative charges don't bind their last electrons, which only the basis holds in. CCSD(T) is a composite estimate of its basis limit in a vacuum, with ωB97M-V's solvation energy added: Hartree–Fock in quadruple zeta, MP2's correlation extrapolated from triple and quadruple zeta (both by PySCF), and Psi4's DLPNO-CCSD(T) less its local MP2 in triple zeta, with its normal cut-offs, but for a tight one on pairs and looser ones on triples. The bases are jun-cc-pV(n+d)Z for H, B to F and Al to Cl, cc-pwCVnZ for the d block, and aug-cc-pwCVnZ less its highest diffuse shell for the heavier p block, with core potentials from Cu on. The d block's outer cores and the heavier p block's d shells are correlated, and other cores are frozen. On 14 small reactions of ours, the local approximation was 0.014 eV (0.6% of their mean size) from canonical CCSD(T) on average, and at most 0.04 eV (3%), and bound every complex a little too weakly.", "charges_and_bond_orders": "Charges, Wiberg's bond orders (both in intrinsic atomic orbitals) and frontier levels are ωB97M-V's in SMD. Atoms are numbered by their lines in that point's own structure, and angles are in degrees.", "free_energies": "A free energy adds to each method's energy the zero-point and thermal terms of a rigid rotor and harmonic oscillator, with Grimme's free-rotor entropy for soft modes, at 1 mol/L. Each state is the lowest arrangement that was found for it, with no symmetry number or entropy of conformers, so values are for one bond. Changes of conformer and of hydrogen bonds, the moves of protons away from an intermediate's centre or within the reactants' and products' complexes, and a metal's uptake of water are all taken to be fast.", "barriers_and_rates": "The barrier is the largest rise in free energy along the path, from the separate reactants, their complex, or any intermediate that is reached before that rise's top. B3LYP-D4, with estimated thermal terms, judges which minima off the path are so reached. But where such a minimum seemed deep enough to raise the barrier, and its way in lay within about 30 kJ/mol of that top, ωB97M-V at 25 °C settles it for all methods. Every method's barrier is along the path that is lowest by ωB97M-V, which needn't be its own lowest. Rates are Eyring's, with no tunnelling or recrossing. The continuum is that of pure water at 25 °C at every temperature, which is a rough stand-in for a hot or concentrated bath, and its own entropy is counted in the energy. Bringing molecules together costs a gas's entropy here, so a barrier from the separate reactants probably grows too fast with temperature, by roughly 15 kJ/mol in 100 K, and these rates give no reliable activation energy."}, "known_errors": "These calculations missed their check against measurements, in every method. On 31 measured rates of molecules in water, ωB97M-V's barriers are 13 kJ/mol (17%) off on average, which is over a hundredfold in rate. It orders 49 of 53 clearly different pairs of molecules' rates rightly, but its differences are about as far off as the measured ones are large. Against 19 etch rates of Si, Ge and their compounds, each taken as one site's barrier, it's 27 kJ/mol (30%) off, and orders only 16 of 21 clear pairs rightly, so it doesn't predict selectivities. Its 22 activation energies are 30 kJ/mol (51%) too low on average. No molecule tested an oxidation, fluoride's attack on Si, or any bond of Si or Ge but Si–O, and nothing tested HfO₂, ZrO₂, a low-k film or any III–V compound but AlN. For bonds of Ge, ωB97M-V rightly makes SiGe slower than Si in TMAH, but with a barrier 40 kJ/mol (46%) too high. That of Ge in H₂O₂ is 57 (83%) too high, which wrongly makes it slower than Si there, though it really etches far faster. In our oxidations by peroxides, ωB97M-V is on average 14 kJ/mol (about 12% of the barrier) above CCSD(T) at 100 highest saddles whose O–O is over 1.7 Å, by up to 49, but on average level with it at 292 shorter ones. So a barrier with a long O–O is probably too high, and its choice between two mechanisms with unlike O–O lengths is unreliable. The products' complex is the lowest oxidised form that was found, which may lie further steps beyond the last saddle. In our own tests, three new searches in place of the one, with an earlier and less thorough way of following them up, moved 102 barriers by 4 kJ/mol (6%) on average, 13 of them by over 10, and by at most 26. Converging and vibrating the structures again in a triple-zeta basis on every atom moved 21 smaller cases' barriers by 1.2 kJ/mol (1.4%) on average, and by at most 4. The forces leave out the grid's response. Adding it, on a finer grid, moved 34 structures' free energies by 0.3 kJ/mol on average (0.4% of a typical barrier), and by at most 3.", "separate_reactants": {"about": "The zero of every level is the cluster alone at 1 mol/L, and the etchant together with its waters at 1 mol/L, each in the continuum.", "cluster": {"centre": "Ge2", "centre's_charge": 0.73, "centre's_neighbours": [{"atoms": "Ge2–Si3", "group": "SiH₃, which leaves", "length_ang": 2.395, "bond_order": 0.97, "charge": 0.43}, {"atoms": "Ge2–F1", "group": "F", "length_ang": 1.818, "bond_order": 0.58, "charge": -0.61, "hydrogen_bonds_accepted": 0, "angle_from_the_leaving_atom": 105}, {"atoms": "Ge2–H4", "group": "H", "length_ang": 1.538, "bond_order": 0.94, "charge": -0.09, "angle_from_the_leaving_atom": 116}, {"atoms": "Ge2–H5", "group": "H", "length_ang": 1.538, "bond_order": 0.94, "charge": -0.09, "angle_from_the_leaving_atom": 116}], "highest_filled_eV": -10.237, "lowest_empty_eV": 0.957}, "etchant_with_its_waters": {"molecules": "H₂O₂ + 3 H₂O", "highest_filled_eV": -10.452}}, "mechanism": "oxidation in several steps", "lowest_path_found": [{"point": "the reactants' complex", "molecules": "GeSiH₅F + H₂O₂ + 3 H₂O", "free_energy_at_25_C_kJ_per_mol": {"ωB97M-V": 21.8, "PBE0-D3(BJ)": 23.4, "r²SCAN-D4": 19.8, "LC-ωPBE-D3(BJ)": 23.8, "CCSD(T)": 28.9, "ωB97M-V in C-PCM": 19.8}, "energy_without_thermal_terms_by_ωB97M-V_kJ_per_mol": -28.6, "centre": "Ge2", "centre's_charge": 0.69, "centre's_neighbours": [{"atoms": "Ge2–Si3", "group": "SiH₃, which leaves", "length_ang": 2.39, "bond_order": 0.97, "charge": 0.43}, {"atoms": "Ge2–F1", "group": "F", "length_ang": 1.853, "bond_order": 0.52, "charge": -0.65, "hydrogen_bonds_accepted": 0, "angle_from_the_leaving_atom": 102}, {"atoms": "Ge2–H9", "group": "H", "length_ang": 1.534, "bond_order": 0.94, "charge": -0.1, "angle_from_the_leaving_atom": 118}, {"atoms": "Ge2–H10", "group": "H", "length_ang": 1.534, "bond_order": 0.94, "charge": -0.1, "angle_from_the_leaving_atom": 118}]}, {"point": "saddle 1", "what": "Between the two ends of its descents, Si3–O4 forms and H19 moves from O4 to O7.", "unstable_mode_per_cm": "476i", "that_mode_mostly_changes": ["O4–H19", "O7–H19"], "free_energy_at_25_C_kJ_per_mol": {"ωB97M-V": 66.2, "PBE0-D3(BJ)": 62.7, "r²SCAN-D4": 53.0, "LC-ωPBE-D3(BJ)": 71.5, "CCSD(T)": 75.2, "ωB97M-V in C-PCM": 62.9}, "energy_without_thermal_terms_by_ωB97M-V_kJ_per_mol": 26.8, "note": "By ωB97M-V, with the thermal terms, it lies under a neighbouring minimum, and so is no barrier from that side.", "centre": "Ge2", "centre's_charge": 0.54, "centre's_neighbours": [{"atoms": "Ge2–Si3", "group": "SiH₃(O), which leaves", "length_ang": 2.503, "bond_order": 0.77, "charge": 0.64}, {"atoms": "Ge2–F1", "group": "F", "length_ang": 1.886, "bond_order": 0.52, "charge": -0.61, "hydrogen_bonds_accepted": 1, "angle_from_the_leaving_atom": 96}, {"atoms": "Ge2–H9", "group": "H", "length_ang": 1.563, "bond_order": 0.94, "charge": -0.13, "angle_from_the_leaving_atom": 125}, {"atoms": "Ge2–H10", "group": "H", "length_ang": 1.563, "bond_order": 0.94, "charge": -0.13, "angle_from_the_leaving_atom": 126}], "other_changing_bonds": [{"atoms": "Si3–O4", "length_ang": 1.978, "bond_order": 0.31}, {"atoms": "O4–H19", "length_ang": 1.271, "bond_order": 0.37}, {"atoms": "O7–H19", "length_ang": 1.16, "bond_order": 0.47}]}, {"point": "intermediate 1", "what": "an intermediate with the bond whole", "molecules": "GeSiH₆O₂F⁻ + H₃O⁺ + 2 H₂O", "free_energy_at_25_C_kJ_per_mol": {"ωB97M-V": 74.1, "PBE0-D3(BJ)": 69.1, "r²SCAN-D4": 60.0, "LC-ωPBE-D3(BJ)": 83.3, "CCSD(T)": 85.2, "ωB97M-V in C-PCM": 76.8}, "energy_without_thermal_terms_by_ωB97M-V_kJ_per_mol": 27.7, "centre": "Ge2", "centre's_charge": 0.45, "centre's_neighbours": [{"atoms": "Ge2–Si3", "group": "SiH₃(O), which leaves", "length_ang": 2.626, "bond_order": 0.64, "charge": 0.73}, {"atoms": "Ge2–F1", "group": "F", "length_ang": 1.906, "bond_order": 0.5, "charge": -0.61, "hydrogen_bonds_accepted": 1, "angle_from_the_leaving_atom": 105}, {"atoms": "Ge2–H9", "group": "H", "length_ang": 1.579, "bond_order": 0.94, "charge": -0.14, "angle_from_the_leaving_atom": 126}, {"atoms": "Ge2–H10", "group": "H", "length_ang": 1.578, "bond_order": 0.94, "charge": -0.14, "angle_from_the_leaving_atom": 125}], "imaginary_modes_counted_as_real_per_cm": ["10i"]}, {"point": "saddle 2", "what": "Between the two ends of its descents, Ge2–O4 forms, Ge2–Si3 breaks and O4–O5 breaks.", "unstable_mode_per_cm": "301i", "that_mode_mostly_changes": ["O4–O5", "Ge2–O4", "Si3–O4"], "free_energy_at_25_C_kJ_per_mol": {"ωB97M-V": 108.6, "PBE0-D3(BJ)": 100.6, "r²SCAN-D4": 76.5, "LC-ωPBE-D3(BJ)": 123.5, "CCSD(T)": 116.2, "ωB97M-V in C-PCM": 111.5}, "energy_without_thermal_terms_by_ωB97M-V_kJ_per_mol": 65.1, "centre": "Ge2", "centre's_charge": 0.63, "centre's_neighbours": [{"atoms": "Ge2–Si3", "group": "SiH₃(O), which leaves", "length_ang": 2.485, "bond_order": 0.76, "charge": 0.63}, {"atoms": "Ge2–F1", "group": "F", "length_ang": 1.837, "bond_order": 0.55, "charge": -0.63, "hydrogen_bonds_accepted": 0, "angle_from_the_leaving_atom": 104}, {"atoms": "Ge2–O4", "group": "O(O)(Si)", "length_ang": 2.55, "bond_order": 0.16, "charge": -0.54, "hydrogen_bonds_accepted": 1, "angle_from_the_leaving_atom": 44}, {"atoms": "Ge2–H9", "group": "H", "length_ang": 1.546, "bond_order": 0.94, "charge": -0.11, "angle_from_the_leaving_atom": 124}, {"atoms": "Ge2–H10", "group": "H", "length_ang": 1.549, "bond_order": 0.94, "charge": -0.11, "angle_from_the_leaving_atom": 116}], "other_changing_bonds": [{"atoms": "Si3–O4", "length_ang": 1.876, "bond_order": 0.39}, {"atoms": "O4–O5", "length_ang": 1.553, "bond_order": 0.84}], "other_imaginary_modes_counted_as_real_per_cm": ["26i"]}, {"point": "the products' complex", "molecules": "GeSiH₇O₂F + 3 H₂O", "free_energy_at_25_C_kJ_per_mol": {"ωB97M-V": -427.7, "PBE0-D3(BJ)": -406.7, "r²SCAN-D4": -421.3, "LC-ωPBE-D3(BJ)": -420.4, "CCSD(T)": -425.6, "ωB97M-V in C-PCM": -431.2}, "energy_without_thermal_terms_by_ωB97M-V_kJ_per_mol": -484.7, "centre": "Ge2", "centre's_charge": 1.21, "centre's_neighbours": [{"atoms": "Ge2–Si3", "group": "SiH₃(O), which leaves", "length_ang": 3.17, "bond_order": 0, "charge": 1.01}, {"atoms": "Ge2–F1", "group": "F", "length_ang": 1.84, "bond_order": 0.52, "charge": -0.64, "hydrogen_bonds_accepted": 0}, {"atoms": "Ge2–O5", "group": "O(Si)", "length_ang": 1.809, "bond_order": 0.69, "charge": -0.96, "hydrogen_bonds_accepted": 1}, {"atoms": "Ge2–O8", "group": "OH₂", "length_ang": 2.346, "bond_order": 0.22, "charge": -0.74, "hydrogen_bonds_accepted": 0}, {"atoms": "Ge2–H9", "group": "H", "length_ang": 1.52, "bond_order": 0.91, "charge": -0.1}, {"atoms": "Ge2–H10", "group": "H", "length_ang": 1.523, "bond_order": 0.91, "charge": -0.1}]}], "barrier": {"at_25_C_kJ_per_mol": {"ωB97M-V": 108.6, "PBE0-D3(BJ)": 100.6, "r²SCAN-D4": 76.5, "LC-ωPBE-D3(BJ)": 123.5, "CCSD(T)": 116.2, "ωB97M-V in C-PCM": 111.5}, "range_over_the_methods_kJ_per_mol": 47.0, "that_range_as_percent_of_ωB97M-V's_barrier": 43, "by_ωB97M-V_it_runs": "from the separate reactants to saddle 2", "its_parts_by_ωB97M-V_kJ_per_mol": {"energy_in_a_vacuum": 54.6, "the_continuum": 10.5, "zero_point_energy": -2.6, "thermal_enthalpy": 1.0, "minus_T_times_entropy": 45.1}, "the_same_rise_by_the_structures'_B3LYP-D4_kJ_per_mol": 108.3}, "rates": [{"celsius": 25, "barrier_by_ωB97M-V_kJ_per_mol": 108.6, "log10_of_the_rate_per_second_with_1_mol_per_L_of_etchant": {"ωB97M-V": -6.2, "PBE0-D3(BJ)": -4.8, "r²SCAN-D4": -0.6, "LC-ωPBE-D3(BJ)": -8.8, "CCSD(T)": -7.6, "ωB97M-V in C-PCM": -6.7}, "log10_of_the_dilute_rate_constant_from_the_separate_reactants_by_ωB97M-V_L_per_mol_s": -6.2}, {"celsius": 80, "barrier_by_ωB97M-V_kJ_per_mol": 117.9, "log10_of_the_rate_per_second_with_1_mol_per_L_of_etchant": {"ωB97M-V": -4.6, "PBE0-D3(BJ)": -3.4, "r²SCAN-D4": 0.2, "LC-ωPBE-D3(BJ)": -6.8, "CCSD(T)": -5.7, "ωB97M-V in C-PCM": -5.0}}], "another_path": {"mechanism": "oxidation in several steps", "points": ["the reactants' complex", "saddle 1", "intermediate 1", {"point": "saddle 3", "what": "Between the two ends of its descents, Ge2–Si3 breaks.", "unstable_mode_per_cm": "68i", "that_mode_mostly_changes": ["Ge2–Si3"], "free_energy_at_25_C_kJ_per_mol": {"ωB97M-V": 103.5, "PBE0-D3(BJ)": 105.9, "r²SCAN-D4": 90.0, "LC-ωPBE-D3(BJ)": 130.5, "CCSD(T)": 112.8, "ωB97M-V in C-PCM": 106.7}, "energy_without_thermal_terms_by_ωB97M-V_kJ_per_mol": 48.8, "centre": "Ge2", "centre's_charge": 0.24, "centre's_neighbours": [{"atoms": "Ge2–Si3", "group": "SiH₃(O), which leaves", "length_ang": 3.111, "bond_order": 0.23, "charge": 0.91}, {"atoms": "Ge2–F1", "group": "F", "length_ang": 1.962, "bond_order": 0.46, "charge": -0.6, "hydrogen_bonds_accepted": 1, "angle_from_the_leaving_atom": 114}, {"atoms": "Ge2–H9", "group": "H", "length_ang": 1.6, "bond_order": 0.94, "charge": -0.16, "angle_from_the_leaving_atom": 131}, {"atoms": "Ge2–H10", "group": "H", "length_ang": 1.599, "bond_order": 0.94, "charge": -0.16, "angle_from_the_leaving_atom": 121}]}, {"point": "intermediate 2", "what": "an intermediate with the bond broken and nothing in its place", "molecules": "SiH₄O₂ + GeH₂F⁻ + H₃O⁺ + 2 H₂O", "free_energy_at_25_C_kJ_per_mol": {"ωB97M-V": 70.7, "PBE0-D3(BJ)": 74.8, "r²SCAN-D4": 63.0, "LC-ωPBE-D3(BJ)": 93.8, "CCSD(T)": 80.3, "ωB97M-V in C-PCM": 69.8}, "energy_without_thermal_terms_by_ωB97M-V_kJ_per_mol": 18.8, "centre": "Ge2", "centre's_charge": 0.17, "centre's_neighbours": [{"atoms": "Ge2–Si3", "group": "SiH₃(O), which leaves", "length_ang": 4.83, "bond_order": 0, "charge": 1.02}, {"atoms": "Ge2–F1", "group": "F", "length_ang": 1.967, "bond_order": 0.46, "charge": -0.6, "hydrogen_bonds_accepted": 1, "angle_from_the_leaving_atom": 122}, {"atoms": "Ge2–H9", "group": "H", "length_ang": 1.596, "bond_order": 0.95, "charge": -0.15, "angle_from_the_leaving_atom": 140}, {"atoms": "Ge2–H10", "group": "H", "length_ang": 1.598, "bond_order": 0.95, "charge": -0.16, "angle_from_the_leaving_atom": 102}]}, {"point": "saddle 4", "what": "Between the two ends of its descents, Ge2–O4 forms, O4–O5 breaks and H18 moves from O7 to O5.", "unstable_mode_per_cm": "86i", "that_mode_mostly_changes": ["Ge2–O4"], "free_energy_at_25_C_kJ_per_mol": {"ωB97M-V": 109.5, "PBE0-D3(BJ)": 109.7, "r²SCAN-D4": 91.9, "LC-ωPBE-D3(BJ)": 137.8, "CCSD(T)": 118.5, "ωB97M-V in C-PCM": 112.0}, "energy_without_thermal_terms_by_ωB97M-V_kJ_per_mol": 55.1, "centre": "Ge2", "centre's_charge": 0.27, "centre's_neighbours": [{"atoms": "Ge2–Si3", "group": "SiH₃(O), which leaves", "length_ang": 3.123, "bond_order": 0.21, "charge": 0.92}, {"atoms": "Ge2–F1", "group": "F", "length_ang": 1.933, "bond_order": 0.49, "charge": -0.62, "hydrogen_bonds_accepted": 1, "angle_from_the_leaving_atom": 97}, {"atoms": "Ge2–O4", "group": "O(O)(Si)", "length_ang": 2.823, "bond_order": 0.08, "charge": -0.54, "hydrogen_bonds_accepted": 0, "angle_from_the_leaving_atom": 33}, {"atoms": "Ge2–H9", "group": "H", "length_ang": 1.604, "bond_order": 0.92, "charge": -0.17, "angle_from_the_leaving_atom": 138}, {"atoms": "Ge2–H10", "group": "H", "length_ang": 1.611, "bond_order": 0.9, "charge": -0.18, "angle_from_the_leaving_atom": 125}], "other_changing_bonds": [{"atoms": "O4–O5", "length_ang": 1.503, "bond_order": 0.94}]}, "the products' complex"], "barrier_at_25_C_kJ_per_mol": {"ωB97M-V": 109.5, "PBE0-D3(BJ)": 109.7, "r²SCAN-D4": 91.9, "LC-ωPBE-D3(BJ)": 137.8, "CCSD(T)": 118.5, "ωB97M-V in C-PCM": 112.0}}, "other_minima": [{"point": "intermediate 3", "what": "an adduct", "molecules": "GeSiH₇OF + H₂O₂ + 2 H₂O", "free_energy_at_25_C_kJ_per_mol": {"ωB97M-V": 23.6, "PBE0-D3(BJ)": 28.1, "r²SCAN-D4": 23.4, "LC-ωPBE-D3(BJ)": 27.1, "CCSD(T)": 31.0, "ωB97M-V in C-PCM": 22.2}, "energy_without_thermal_terms_by_ωB97M-V_kJ_per_mol": -29.4, "centre": "Ge2", "centre's_charge": 0.67, "centre's_neighbours": [{"atoms": "Ge2–Si3", "group": "SiH₃, which leaves", "length_ang": 2.388, "bond_order": 0.98, "charge": 0.43}, {"atoms": "Ge2–F1", "group": "F", "length_ang": 1.9, "bond_order": 0.46, "charge": -0.62, "hydrogen_bonds_accepted": 1, "angle_from_the_leaving_atom": 98}, {"atoms": "Ge2–O7", "group": "OH₂", "length_ang": 2.447, "bond_order": 0.19, "charge": -0.75, "hydrogen_bonds_accepted": 0, "angle_from_the_leaving_atom": 83}, {"atoms": "Ge2–H9", "group": "H", "length_ang": 1.534, "bond_order": 0.94, "charge": -0.09, "angle_from_the_leaving_atom": 119}, {"atoms": "Ge2–H10", "group": "H", "length_ang": 1.531, "bond_order": 0.94, "charge": -0.09, "angle_from_the_leaving_atom": 121}]}], "rival_saddles": [{"between_the_same_states_as": "saddle 2", "point": "saddle 5", "what": "Between the two ends of its descents, Ge2–O4 forms, Ge2–Si3 breaks, O4–O5 breaks, H14 moves from O7 to O6 and H16 moves from O6 to O5.", "unstable_mode_per_cm": "406i", "that_mode_mostly_changes": ["O4–O5", "Ge2–O4"], "free_energy_at_25_C_kJ_per_mol": {"ωB97M-V": 119.5, "PBE0-D3(BJ)": 103.9, "r²SCAN-D4": 71.5, "LC-ωPBE-D3(BJ)": 144.7, "CCSD(T)": 117.0, "ωB97M-V in C-PCM": 125.4}, "energy_without_thermal_terms_by_ωB97M-V_kJ_per_mol": 67.0, "centre": "Ge2", "centre's_charge": 0.48, "centre's_neighbours": [{"atoms": "Ge2–Si3", "group": "SiH₃(O), which leaves", "length_ang": 2.691, "bond_order": 0.48, "charge": 0.8}, {"atoms": "Ge2–F1", "group": "F", "length_ang": 1.884, "bond_order": 0.51, "charge": -0.6, "hydrogen_bonds_accepted": 1, "angle_from_the_leaving_atom": 106}, {"atoms": "Ge2–O4", "group": "O(O)(Si)", "length_ang": 2.693, "bond_order": 0.15, "charge": -0.55, "hydrogen_bonds_accepted": 1, "angle_from_the_leaving_atom": 38}, {"atoms": "Ge2–H9", "group": "H", "length_ang": 1.57, "bond_order": 0.93, "charge": -0.12, "angle_from_the_leaving_atom": 111}, {"atoms": "Ge2–H10", "group": "H", "length_ang": 1.565, "bond_order": 0.93, "charge": -0.13, "angle_from_the_leaving_atom": 134}], "other_changing_bonds": [{"atoms": "O4–O5", "length_ang": 1.611, "bond_order": 0.84}, {"atoms": "O6–H14", "length_ang": 1.556, "bond_order": 0.18}, {"atoms": "O7–H14", "length_ang": 1.026, "bond_order": 0.65}]}], "net_reaction": {"about": "That bond's reaction with the neutral reagent, between separate molecules in the continuum with no explicit water, each at 1 mol/L but for water, which is pure. The path's own products may differ from these, as by taking up water. Against eight measured equilibria, ωB97M-V's net reactions are 28 kJ/mol (109%) too favourable for the four in which HF replaces a borate's OH, and 6 (47%) off on average for the rest.", "smiles": "OO + [F][GeH2][SiH3] >> O + [F][GeH2][O][SiH3]", "free_energy_at_25_C_kJ_per_mol": {"ωB97M-V": -446.7, "PBE0-D3(BJ)": -426.1, "r²SCAN-D4": -438.1, "LC-ωPBE-D3(BJ)": -440.6, "CCSD(T)": -455.6, "ωB97M-V in C-PCM": -444.1}, "energy_without_thermal_terms_by_ωB97M-V_kJ_per_mol": -462.4}, "other_saddles_or_held_points": {"about": "These are the structures' own B3LYP-D4 energies, with no thermal terms, above the reactants' complex. None is on the paths above.", "list": [{"between": ["the reactants' complex", "intermediate 3"], "is_a_saddle": false, "energy_kJ_per_mol": 13.2, "changing_bonds_ang": ["Ge–O 3.46"]}, {"between": ["the reactants' complex", "an adduct"], "is_a_saddle": true, "energy_kJ_per_mol": 42.0, "changing_bonds_ang": ["Ge–O 2.12", "O–H 1.55", "O–H 1.15", "O–H 1.28", "O–H 1.03"]}, {"between": ["intermediate 1", "an adduct"], "is_a_saddle": true, "energy_kJ_per_mol": 90.7, "changing_bonds_ang": ["Ge–O 2.68", "Si–O 2.16"]}, {"between": ["the reactants' complex", "the products' complex"], "is_a_saddle": true, "energy_kJ_per_mol": 92.3, "changing_bonds_ang": ["Ge–Si 2.49", "Ge–O 2.02", "Si–O 2.41", "O–O 1.65", "O–H 1.08", "O–H 1.39"]}, {"between": ["the products' complex", "an adduct"], "is_a_saddle": true, "energy_kJ_per_mol": 92.6, "changing_bonds_ang": ["Ge–Si 2.49", "Ge–O 2.00", "Si–O 2.38", "O–O 1.66"]}]}, "starts_in_the_search": 15251, "doubts": ["Some of these results are doubtful; see the notes after them."], "series": ["Ge–SiH₃, with H or F on the centre, in which what changes is the number of F groups on the centre", "GeH₂F–SiH₃ with each etchant"], "structures_ang": {"the separate cluster": ["F 1.905 1.291 0.300", "Ge 0.145 0.964 0.619", "Si -0.327 -1.035 -0.613", "H 0.090 0.849 2.152", "H -0.542 2.247 0.121", "H -0.121 -0.777 -2.059", "H 0.587 -2.111 -0.156", "H -1.736 -1.428 -0.363"], "the reactants' complex": ["F -3.047 1.199 -1.512", "Ge -1.838 0.276 -0.454", "Si -2.500 -1.996 -0.783", "O -0.213 -1.033 1.072", "O 0.192 -0.382 2.289", "O 2.055 -1.272 -0.269", "O 0.829 2.083 1.448", "O 2.373 1.434 -0.771", "H -2.141 0.932 0.900", "H -0.528 0.751 -1.098", "H -3.134 -2.517 0.453", "H -1.313 -2.823 -1.114", "H -3.475 -2.078 -1.901", "H 0.655 -1.180 0.584", "H 0.390 0.554 1.992", "H 2.795 -1.584 0.275", "H 2.262 -0.329 -0.471", "H 1.367 1.921 0.639", "H 0.037 2.544 1.132", "H 3.265 1.815 -0.794", "H 1.969 1.685 -1.618"], "saddle 1": ["F 1.985 -2.575 0.481", "Ge 1.248 -2.992 -1.204", "Si 0.095 -0.798 -1.550", "O -0.521 1.081 -1.481", "O -1.965 1.188 -1.437", "O 1.584 -0.180 1.782", "O 0.221 1.846 0.701", "O -1.888 2.316 2.226", "H 2.565 -3.442 -1.917", "H 0.550 -4.336 -0.817", "H -0.799 -1.083 -0.399", "H -0.463 -0.992 -2.906", "H 1.408 -0.115 -1.384", "H 1.711 -1.031 1.304", "H -2.144 1.758 -2.206", "H 1.203 -0.429 2.639", "H 0.723 1.080 1.114", "H -0.581 2.024 1.281", "H -0.146 1.517 -0.349", "H -2.102 3.263 2.265", "H -2.684 1.900 1.856"], "intermediate 1": ["F 0.831 -2.855 1.068", "Ge 0.622 -2.894 -0.826", "Si -0.020 -0.435 -1.488", "O -0.313 1.345 -1.823", "O -1.639 1.546 -2.387", "O 1.231 -0.547 2.282", "O -0.376 2.731 0.434", "O -0.744 0.999 2.182", "H 1.994 -3.612 -1.133", "H -0.361 -4.129 -0.861", "H -1.206 -0.597 -0.610", "H -0.155 -0.865 -2.903", "H 1.293 -0.014 -0.930", "H 1.084 -1.409 1.816", "H -1.437 1.745 -3.319", "H 2.005 -0.147 1.853", "H -0.595 1.758 1.444", "H -1.127 3.344 0.387", "H -0.353 2.254 -0.450", "H 0.088 0.355 2.210", "H -0.821 1.427 3.052"], "saddle 2": ["F -1.985 -2.664 2.706", "Ge -0.694 -1.554 2.014", "Si -1.990 0.196 0.817", "O -0.166 0.353 0.405", "O 0.281 1.614 -0.382", "O 0.234 0.828 -2.773", "O 2.739 1.765 0.257", "O 0.892 -1.464 -1.532", "H 0.198 -2.597 1.304", "H 0.014 -1.102 3.315", "H -2.061 1.585 1.357", "H -2.396 0.093 -0.615", "H -3.284 -0.343 1.435", "H 0.234 1.329 -1.396", "H 1.281 1.679 -0.122", "H -0.660 0.843 -3.151", "H 0.428 -0.123 -2.571", "H 2.848 1.894 1.214", "H 3.193 0.927 0.065", "H 0.537 -0.989 -0.749", "H 0.358 -2.269 -1.599"], "the products' complex": ["F -0.534 -2.941 -1.110", "Ge 0.521 -1.814 -0.107", "Si -1.248 -0.323 2.060", "O 1.562 2.064 0.081", "O -0.877 -0.868 0.543", "O -2.085 0.435 -1.572", "O 0.245 1.688 -2.283", "O 1.757 -0.339 1.234", "H 1.232 -1.117 -1.255", "H 1.094 -2.836 0.865", "H -0.680 -1.219 3.096", "H -0.750 1.057 2.269", "H -2.728 -0.318 2.166", "H 0.998 2.640 0.619", "H -1.734 -0.098 -0.821", "H -2.423 -0.216 -2.206", "H -0.605 1.217 -2.092", "H 0.759 1.065 -2.819", "H 1.068 1.941 -0.771", "H 2.693 -0.592 1.276", "H 1.736 0.573 0.825"], "saddle 3": ["F -0.772 -0.479 2.406", "Ge -2.140 0.184 1.165", "Si -1.061 2.156 -0.985", "O 0.026 0.823 -0.792", "O 1.325 1.068 -1.468", "O 2.800 -0.051 0.598", "O 1.031 -1.777 1.244", "O -0.125 -1.935 -1.047", "H -2.827 -1.253 1.015", "H -3.084 0.687 2.354", "H -2.384 1.814 -1.551", "H -1.152 3.052 0.187", "H -0.350 2.922 -2.048", "H 1.788 -1.109 1.025", "H 1.260 0.488 -2.250", "H 2.400 0.366 -0.201", "H 3.638 -0.438 0.301", "H 0.331 -1.263 1.778", "H -0.271 -0.962 -1.076", "H 0.578 -1.965 0.342", "H -1.011 -2.326 -0.997"], "intermediate 2": ["F -0.161 1.158 2.782", "Ge 1.368 0.123 2.104", "Si 1.406 -1.760 -2.343", "O 0.325 -0.791 -1.461", "O 1.013 0.441 -1.118", "O -2.006 1.129 1.090", "O -1.059 2.286 -0.989", "O -1.850 -1.262 0.196", "H 2.369 0.759 3.172", "H 1.009 -1.154 2.995", "H 2.577 -2.091 -1.503", "H 1.823 -1.042 -3.567", "H 0.578 -2.947 -2.646", "H -1.660 1.669 0.283", "H 1.188 0.325 -0.117", "H -1.284 1.184 1.808", "H -2.002 0.148 0.772", "H -0.713 3.179 -0.838", "H -0.267 1.715 -1.133", "H -1.056 -1.181 -0.380", "H -1.596 -1.887 0.895"], "saddle 4": ["F 0.678 0.177 2.233", "Ge -0.162 -1.505 1.785", "Si 1.475 -2.052 -0.817", "O 0.032 -1.127 -1.005", "O -0.025 -0.475 -2.358", "O 1.460 1.837 0.369", "O -0.526 1.826 -1.183", "O -2.507 1.213 0.337", "H -0.185 -2.001 3.310", "H -1.648 -0.884 1.824", "H 2.480 -1.438 0.078", "H 2.041 -2.003 -2.193", "H 1.245 -3.479 -0.507", "H 0.305 1.883 -0.549", "H -0.809 -0.911 -2.743", "H 1.198 1.227 1.110", "H 1.640 2.696 0.781", "H -0.379 1.008 -1.751", "H -1.330 1.615 -0.580", "H -2.224 0.470 0.911", "H -2.759 1.924 0.949"], "intermediate 3": ["F 1.599 -1.314 1.907", "Ge 0.224 -1.527 0.612", "Si 1.472 -0.880 -1.318", "O 0.086 2.063 -0.413", "O -0.141 2.525 0.937", "O 1.824 1.334 2.347", "O -1.582 -1.804 -1.015", "O -2.313 0.845 -1.064", "H -0.036 -3.017 0.865", "H -0.776 -0.575 1.274", "H 2.615 -0.027 -0.913", "H 0.621 -0.163 -2.296", "H 2.001 -2.113 -1.959", "H -0.766 1.607 -0.624", "H 0.574 2.049 1.444", "H 1.816 0.357 2.224", "H 2.689 1.621 2.016", "H -2.293 -2.342 -0.633", "H -1.958 -0.895 -1.096", "H -2.992 1.050 -0.400", "H -2.662 1.204 -1.895"], "saddle 5": ["F -0.887 1.889 -2.119", "Ge -0.426 0.092 -2.449", "Si -1.605 -1.332 -0.493", "O 0.123 -1.371 -0.255", "O 0.605 -2.271 0.991", "O 1.479 -0.427 2.847", "O 1.562 0.703 0.563", "O 0.160 2.775 0.162", "H -1.188 -0.068 -3.813", "H 1.064 0.333 -2.863", "H -2.422 -0.122 -0.193", "H -1.892 -2.195 0.720", "H -2.239 -2.134 -1.577", "H 1.573 0.430 1.552", "H -0.251 -2.658 1.267", "H 1.101 -1.193 2.348", "H 0.770 -0.127 3.438", "H 1.015 1.580 0.440", "H 1.032 -0.035 0.131", "H -0.264 2.560 -0.704", "H 0.693 3.571 0.003"]}, "notes_on_the_results": {"doubts": ["By r²SCAN-D4, saddle 5 is lower than saddle 2, so its own lowest path would cross that one."]}, "run_times": ["search by a learned potential (OrbMol-v2) plus a model of solvation, 3 runs (13 to 21 atoms): 121 to 1,484 s each on 16 vCPUs (AMD EPYC).", "convergence of saddles, with the descents to their ends, by B3LYP-D4 in C-PCM water, in PySCF, 14 runs (21 atoms): 46 to 1,059 s each on 8 vCPUs (AMD EPYC, Intel Xeon).", "relaxation of the lowest candidates by B3LYP-D4 in C-PCM water, in PySCF, 6 runs (21 atoms): 102 to 338 s each on 8 vCPUs (AMD EPYC, Intel Xeon).", "search by a learned potential (OrbMol-v2) plus a model of solvation, 2 runs (21 atoms): 291 to 340 s each on 32 vCPUs (AMD EPYC).", "vibrations by B3LYP-D4 in C-PCM water, in PySCF, 11 runs (21 atoms): 332 to 695 s each on 16 vCPUs (AMD EPYC, Intel Xeon).", "def2-TZVPD single points in PySCF, in four functionals in SMD water, and in ωB97M-V also in C-PCM and a vacuum, 19 runs (3 to 21 atoms): 18 to 698 s each on 4 vCPUs (AMD EPYC, Intel Xeon).", "search by a learned potential (OrbMol-v2) plus a model of solvation, 4 runs (3 to 9 atoms): 10 to 60 s each on 4 vCPUs (AMD EPYC).", "relaxation of the lowest candidates by B3LYP-D4 in C-PCM water, in PySCF, 5 runs (3 to 13 atoms): 17 to 130 s each on 4 vCPUs (AMD EPYC).", "vibrations by B3LYP-D4 in C-PCM water, in PySCF, 5 runs (3 to 13 atoms): 7 to 184 s each on 4 vCPUs (AMD EPYC, Intel Xeon)."]}